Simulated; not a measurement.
{"formula": "Hf2BSb", "space_group": "P6_3/mmc", "property": "Bader charges", "method": {"name": "r²SCAN, with Bader's analysis of the density", "program": "our DFT code", "known_error": "In our tests on over 100 crystals, our DFT code's and VASP's mean charges of an element differed by 0.01 e in the median, and by about 0.3 e at most, in perchlorates, where our DFT code's match a calculation with all the electrons."}, "notes": ["A Bader charge is not an oxidation state: in a salt it's usually smaller, and in an alloy it also counts how the atoms share the space.", "Our own script averages the atoms' charges, and gives any maximum of the density on a bond between two like atoms of a non-metal or metalloid to those atoms.", "Electrons between the atoms, as in an electride, count as an atom's unless the density has a maximum there.", "The values leave out spin–orbit coupling."], "values": {"mean_charges_e": {"Hf": 1.62, "B": -2.16, "Sb": -1.07}, "mean_basin_volumes_Å3": {"Hf": 14.1, "B": 16.9, "Sb": 28.7}}, "structure": {"cell": {"a": 3.512, "c": 13.801}, "sites": [["Hf", "4f", "1/3", "2/3", 0.5907], ["B", "2a", 0, 0, 0], ["Sb", "2c", "1/3", "2/3", 0.25]], "relaxed_in": "r²SCAN", "starting_structure": "a calculated one from the Open Quantum Materials Database"}, "ground_state": {"method": "r²SCAN", "program": "our DFT code", "energy_above_hull_meV_per_atom": 69, "magnetic_order": "none"}, "run_times": {"this_property": ["Our DFT code, r²SCAN single point with Bader charges (8 atoms, 784 k-points): 13 s on 4 vCPUs (AMD EPYC)."]}}